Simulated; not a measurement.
{"formula": "NaPt(SO4)2", "space_group": "C2/m", "property": "magnetic ground state among collinear orders", "method": {"name": "r²SCAN", "program": "dft", "known_error": "On insulators without a U in our tests, it told rightly whether a magnet has a net moment or is an antiferromagnet in 124 of 135, missed measured ordered moments by 0.4 μB on average, and gave an order to 9 of 22 that really have none. Its competing phases and elements may have used any of our builds. Put on one zero, their energies agreed within 0.13 meV per atom in nine of ten, but about one magnetic run in fifty ended in another state."}, "notes": ["The moments are spins alone, and a site's is that within a sphere whose radius is about 0.4 of its atom's shortest bond.", "A label such as O1 counts that element's sites, in the structure's order.", "The values with spin–orbit coupling rest on a further run, with no atom moved and the spins started along c. All the others leave it out.", "The magnetic orders were compared without spin–orbit coupling, which is strong on Pt, and can change which is lowest."], "caution": "Some of these results are doubtful; see the notes after them.", "values": {"magnetic_order": "antiferromagnetic", "kind_of_order_is_decided_in_this_method": true, "net_moment_μB_per_formula_unit": 0.0, "site_moments_μB": {"Pt": [0.54, -0.54], "O1": [0.07, -0.07]}, "with_spin_orbit": {"sizes_of_spin_moments_μB": {"Pt": 0.53}}, "without_it_on_the_same_k_points": {"sizes_of_spin_moments_μB": {"Pt": 0.54}}, "list_of_orders": [{"order": "the ground state's order (spins opposed in all of the Pt–Pt pairs at 4.93 Å and all at 7.15 Å)", "energy_meV_per_magnetic_atom": -8.4}, {"order": "spins opposed in all of the Pt–Pt pairs at 4.93 Å and none at 7.15 Å", "energy_meV_per_magnetic_atom": -8.4}, {"order": "spins opposed in half of the Pt–Pt pairs at 4.93 Å and none at 7.15 Å", "energy_meV_per_magnetic_atom": -5.8}, {"order": "spins opposed in half of the Pt–Pt pairs at 4.93 Å and all at 7.15 Å", "energy_meV_per_magnetic_atom": -5.8}, {"order": "parallel spins", "energy_meV_per_magnetic_atom": 0}]}, "structure": {"cell": {"a": 8.41, "b": 5.134, "c": 7.152, "beta": 93.09}, "sites": [["Na", "2a", 0, 0, 0], ["Pt", "2c", 0, 0, 0.5], ["S", "4i", 0.3593, 0, 0.2851], ["O", "4i", 0.2714, 0, 0.4545], ["O", "4i", 0.2691, 0, 0.1085], ["O", "8j", 0.0307, 0.2623, 0.7131]], "relaxed_in": "r²SCAN", "starting_structure": "a calculated one from the Alexandria database"}, "ground_state": {"method": "r²SCAN", "program": "dft", "energy_above_hull_meV_per_atom": 26}, "notes_on_the_results": {"notes": ["By their coarse meshes of k-points, the list's energies can be several meV off.", "Spins are opposed in all of the Pt–Pt pairs at 4.93 Å and in none at 5.13 Å.", "This is the lowest state found from seven collinear starts. The list's distances and energies, per Pt, are from rougher runs with fewer k-points, on the structure relaxed from parallel spins. With the full k-points, and relaxed only where that promised a gain, this state lies 8.4 meV per Pt below parallel spins. Relaxing this order promised next to no gain, so its structure is the one to which the parallel start relaxed. The list leaves out further states, from 0.0 up.", "Without a U, the gap in r²SCAN of a compound with moments on an open d shell can be several times too narrow."]}}